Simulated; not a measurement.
{"formula": "Cd3(SeO3)2(SeO4)", "space_group": "P2_1", "property": "effective masses", "method": {"name": "r²SCAN without spin–orbit coupling or phonons, as the bare bands' conductivity masses, averaged over each edge's carriers at 300 K", "program": "The DFT code and BoltzTraP2 26.3.1", "known_error": "We have no test on bands as narrow as its holes', whose masses depend strongly on the functional, and whose real carriers often hop as small polarons, while in our tests the electrons' masses of 12 semiconductors were 8% off HSE06's."}, "notes": ["A carrier's mass is the harmonic mean over directions.", "The distance to the next band is the least at one k-point, among the states within 0.1 eV of the edge.", "Coordinates of k are in the reciprocal axes of the conventional cell.", "The remaining notes are on the crystal's structure and ground state.", "The gap in r²SCAN is typically 20 to 30% too narrow, by our tests."], "caution": "Some of these results are doubtful; see the notes after them.", "values": {"electron_mass_mₑ": 1.2, "electron_masses_by_direction_mₑ": {"along b": 0.85, "at 9° from the normal to the bc plane": 1.3, "at 9° from c": 2.1}, "electron_density_of_states_mass_mₑ": 1.2, "effective_density_of_conduction_states_at_300_K_per_cm3": 3.5e+19, "conduction_bottom_at": "Γ", "distance_to_the_next_conduction_band_eV": 0.17, "hole_mass_mₑ": 7.3, "hole_masses_by_direction_mₑ": {"along b": 3.6, "at 8° from c": 9.4, "at 8° from the normal to the bc plane": 31}, "hole_density_of_states_mass_mₑ": 7.0, "effective_density_of_valence_states_at_300_K_per_cm3": 4.6e+20, "valence_top_at": "Γ", "distance_to_the_next_valence_band_eV": 0.0}, "structure": {"cell": {"a": 8.356, "b": 5.381, "c": 10.809, "beta": 108.68}, "sites": [["Cd", "2a", 0.006, 0, 0.3739], ["Cd", "2a", 0.0297, 0.0134, 0.8859], ["Cd", "2a", 0.3631, 0.978, 0.6989], ["Se", "2a", 0.2515, 0.4746, 0.4544], ["Se", "2a", 0.2716, 0.5366, 0.9288], ["Se", "2a", 0.3463, 0.9924, 0.2174], ["O", "2a", 0.0874, 0.3858, 0.3218], ["O", "2a", 0.117, 0.6407, 0.9884], ["O", "2a", 0.1595, 0.7063, 0.5209], ["O", "2a", 0.1596, 0.3269, 0.8123], ["O", "2a", 0.2128, 0.8503, 0.2771], ["O", "2a", 0.2201, 0.2369, 0.5498], ["O", "2a", 0.2503, 0.1548, 0.0868], ["O", "2a", 0.2588, 0.7914, 0.8327], ["O", "2a", 0.4627, 0.1841, 0.3321], ["O", "2a", 0.4713, 0.7843, 0.1829]], "relaxed_in": "r²SCAN", "starting_structure": "a measured one from the Crystallography Open Database"}, "ground_state": {"method": "r²SCAN", "program": "dft", "energy_above_hull_meV_per_atom": 0, "magnetic_order": "none"}, "notes_on_the_results": {"notes": ["HSE06 puts the valence top at zone-boundary point k = (0, 0, 0.5), so the holes' masses may differ from these."]}, "run_times": {"this_property": ["r²SCAN single point with band energies, 5 runs (32 atoms, 24 k-points): from 27 s (bands at 39 k-points) to 2.7 min (bands at 320 k-points) on 16 vCPUs (AMD EPYC), summing to 9.5 min.", "BoltzTraP2, band interpolation and Boltzmann transport (32 atoms, 10 bands, 503 irreducible k-points): 5 s on 4 vCPUs (AMD EPYC).", "Together these used 2.5 vCPU-hours."]}}